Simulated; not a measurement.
{"formula": "NdPd3S4", "space_group": "Pm-3n", "property": "Bader charges", "method": {"name": "r²SCAN, with Bader's analysis of the density", "program": "our DFT code", "known_error": "In our tests on ten compounds of lanthanides with 4f in the core, our DFT code's charge on the lanthanide was 0.03 to 0.08 e higher than VASP's, and no other element's differed by more."}, "notes": ["A Bader charge is not an oxidation state: in a salt it's usually smaller, and in an alloy it also counts how the atoms share the space.", "Our own script averages the atoms' charges, and gives any maximum of the density on a bond between two like atoms of a non-metal or metalloid to those atoms.", "Electrons between the atoms, as in an electride, count as an atom's unless the density has a maximum there.", "The remaining notes are on the crystal's structure and ground state.", "Nd is calculated as trivalent, with its 4f electrons held in the core, so their moment and levels are left out. Its PAW file is pslibrary's, regenerated with an added f projector that was set by agreement with VASP."], "values": {"mean_charges_e": {"Nd": 1.99, "Pd": 0.3, "S": -0.72}, "mean_basin_volumes_Å3": {"Nd": 17.7, "Pd": 18.5, "S": 19.9}}, "structure": {"cell": {"a": 6.735}, "sites": [["Nd", "2a", 0, 0, 0], ["Pd", "6c", 0.25, 0, 0.5], ["S", "8e", 0.25, 0.25, 0.25]], "relaxed_in": "r²SCAN", "starting_structure": "a calculated one from the Materials Project"}, "ground_state": {"method": "r²SCAN", "program": "our DFT code", "energy_above_hull_meV_per_atom": 0, "magnetic_order_without_4f_moments": "none"}, "run_times": {"this_property": ["Our DFT code, r²SCAN single point with Bader charges (16 atoms, 500 k-points): 34 s on 4 vCPUs (AMD EPYC)."]}}